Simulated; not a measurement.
{"formula": "YSe", "space_group": "Fm-3m", "property": "optical response and colour of a metal", "method": {"name": "r²SCAN", "program": "dft", "known_error": "In our tests on 21 metals, its reflectance near 633 nm missed the measured one by 4 percentage points in the median, but by 19 to 28 in copper, TiN and AuAl₂, and in an earlier test by 38 in VN."}, "notes": ["The spectrum is that of independent particles, without local fields or spin–orbit coupling. The free electrons' damping isn't calculated, but taken as 0.1 eV. The transitions between bands are smeared by 0.1 eV, and their lifetimes, which would smooth peaks and dips, are left out.", "A reflectance is a flat surface's at normal incidence, and the colour is that of its mirror reflection in daylight. They and ε are means over polarisations. The film is free-standing and has that mean ε, and the sunlight is AM1.5G. The sphere is far smaller than the wavelength, and a value for a range is a mean over photon energy.", "The lowest plasmon is taken as the first energy at which ε₁ rises through zero with an ε₂ under 2, or under 5 if that zero is sharp. The strongest peak of energy loss can lie far higher."], "structure": {"cell": {"a": 5.76}, "sites": [["Y", "4a", 0, 0, 0], ["Se", "4b", 0.5, 0.5, 0.5]], "relaxed_in": "r²SCAN", "starting_structure": "a measured one from the Crystallography Open Database"}, "values": {"unscreened_plasma_energy_of_free_electrons_eV": 6.46, "lowest_plasmon_eV": 2.79, "interband_onset_eV": null, "width_of_clear_window_above_plasmon_eV": 0.0, "reflectance_percent": {"450 nm": 21, "550 nm": 61, "633 nm": 78, "650 nm": 80}, "permittivity_at_633_nm": {"ε1": -5.5, "ε2": 2.0}, "interband_ε2": {"0.5 eV": 3.6, "0.75 eV": 2.0, "1 eV": 1.8, "1.25 eV": 1.7, "1.5 eV": 1.7, "2 eV": 1.4, "3 eV": 1.1, "5 eV": 5.6}, "plasmonic_quality_−ε1/ε2_at_633_nm": 2.8, "colour_CIELAB": {"L*": 82, "a*": 3, "b*": 46, "C*": 46}, "sunlight_absorbed_by_an_opaque_piece_percent": 28, "daylight_through_a_10_nm_film_percent": 79, "absorption_of_a_small_sphere_in_water_um2_per_um3": {"400 to 700 nm": 56, "700 to 1350 nm": 4.0}, "mean_interband_ε2_from_800_to_2500_nm": 2.0}, "ground_state": {"method": "r²SCAN", "program": "dft", "energy_above_hull_meV_per_atom": 0, "magnetic_order": "none"}, "notes_on_the_results": {"notes": ["With the transitions between bands, the lowest plasmon lies at 2.79 eV, where the mean ε₁ rises through zero and ε₂, with the free electrons' part, is 1.5.", "Up to 8 eV, the mean ε₂ of the transitions between bands has a local peak of 8.0 at 6.2 eV. It is already over 1 at 0.3 eV, the lowest energy that is looked at, so no onset is given. But it falls under 1 higher up. Counting only energies below 5 eV, it stays there longest from 3.23 eV, and that stretch ends at 3.92 eV. It is over 1 at the plasmon, so no clear window, in which it would stay under 1, opens there.", "Between 0.5 and 5 eV, a small sphere of it in water absorbs with its most prominent peak at 2.17 eV, where its cross-section for each volume is 129 μm² per μm³ and ε is −3.4 + 1.8i. The sphere's plasmon needs ε₁ near −3.5 and a small ε₂."]}, "run_times": {"this_property": ["r²SCAN single point with independent-particle optics (2 atoms, 11×11×11 k-mesh, 20 empty bands): 17 s on 4 vCPUs (Intel Xeon)."]}}